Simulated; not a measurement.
{"formula": "BaSr3O4", "space_group": "Cmmm", "property": "surface energy and band edges", "of": {"face": "(2 0 1)", "termination": "BaSr3O4, with BaSr3O4 at 2.63 Å beneath it as cut"}, "method": {"name": "r²SCAN on a slab, with HSE06 for the band edges that are marked so", "program": "dft", "known_error": "In our tests on ten faces, ionisation energies were on average 0.4 eV off in HSE06 and 0.8 in r²SCAN, and up to 1.1 and 1.7 too low (MgO), and seven faces' affinities 0.3 and 0.4 eV off on average, and up to 0.9 and 1.2; the surface energy is untested."}, "notes": ["The band edges are the crystal's own, and leave out the face's states in the gap.", "The cut breaks 10.8 Sr–O (2.57 to 2.63 Å) and 3.6 Ba–O (2.69 Å) bonds per nm², for the two new faces together.", "The slab is bare and stoichiometric. A learned potential (PET-OMat) chose its cut and starting positions, from which r²SCAN relaxed it, with its middle held. A reconstruction may have been missed.", "The remaining notes are on the crystal's structure and ground state.", "The gap in r²SCAN is typically 20 to 30% too narrow, by our tests."], "caution": "Some of these results are doubtful; see the notes after them.", "values": {"surface_energy_J_per_m2": 0.52, "ionisation_energy_eV": 3.65, "electron_affinity_eV": 0.47, "ionisation_energy_hse06_eV": 4.27, "electron_affinity_hse06_eV": 0.1, "gap_at_face_eV": 2.8, "filled_surface_states_above_valence_top_eV": 0.14, "empty_surface_states_below_conduction_bottom_eV": 0.24, "tensile_surface_stress_averaged_over_directions_N_per_m": 1.7, "outer_atoms_move_out_from_slab_middle_A": {"O": {"least": -0.17, "greatest": -0.03}, "Ba": 0.17, "Sr": -0.1}}, "structure": {"cell": {"a": 7.45, "b": 10.521, "c": 3.715}, "sites": [["Ba", "2a", 0, 0, 0], ["Sr", "2b", 0.5, 0, 0], ["Sr", "4f", 0.25, 0.25, 0.5], ["O", "4h", 0.261, 0, 0.5], ["O", "4i", 0, 0.255, 0]], "relaxed_in": "r²SCAN", "starting_structure": "a calculated one from the Alexandria database", "slab": {"atoms": 48, "thickness_A": 15.8, "surface_cell": {"a": 7.44, "b": 7.44, "gamma": 90.0}}}, "ground_state": {"method": "r²SCAN", "program": "dft", "energy_above_hull_meV_per_atom": 26, "magnetic_order": "none"}, "notes_on_the_results": {"notes": ["The lowest of the face's empty states lies only 0.71 eV under the vacuum level, and so may reach well outside the face.", "The remaining notes are on the crystal's structure and ground state.", "Learned potentials relaxed some other structures of this formula and put them higher, and DFT didn't calculate them, so one may still be lower."]}, "run_times": {"this_property": ["The learned potential PET-OMat, first guess at the structure, which DFT may not use (8 atoms): 8 s on 4 vCPUs (AMD EPYC).", "The learned potential PET-OMat, screening and relaxations of candidate slabs, 3 runs (at most 128 atoms): from 28 s (1 face) to 2.0 min (13 faces) on 16 vCPUs, summing to 3.4 min.", "r²SCAN relaxation in a fixed cell, 6 runs (cell with vacuum): from 12 s (24 atoms, 15 k-points, 4 steps) to 69 s (96 atoms, 6 k-points, 5 steps) on 16 vCPUs (AMD EPYC), summing to 3.0 min.", "r²SCAN single point, 10 runs: from 6 s (8 atoms, 90 k-points) to 43 s (32 atoms, 18 k-points, cell with vacuum) on 4 vCPUs (AMD EPYC), summing to 3.9 min.", "r²SCAN single point, 3 runs (cell with vacuum): from 15 s (48 atoms, 9 k-points) to 49 s (96 atoms, 6 k-points) on 16 vCPUs (AMD EPYC), summing to 91 s.", "r²SCAN single point with band energies, 3 runs (cell with vacuum): from 29 s (48 atoms, 9 k-points, bands at 13 k-points) to 2.4 min (96 atoms, 6 k-points, bands at 14 k-points) on 16 vCPUs (AMD EPYC), summing to 3.3 min.", "r²SCAN single point with band energies, 2 runs (8 atoms, bands at 1 k-point): 5 s (54 k-points) and 7 s (45 k-points) on 4 vCPUs (AMD EPYC).", "HSE06 single point with band energies (8 atoms, 45 k-points, bands at 3 k-points): 8 s on 16 vCPUs (AMD EPYC).", "HSE06 single point, 3 runs (cell with vacuum): from 27 s (32 atoms, 4 k-points) to 52 s (64 atoms, 2 k-points) on 16 vCPUs (AMD EPYC), summing to 1.9 min.", "Together these used 3.8 vCPU-hours.", "These runs were for 3 cuts of its faces together."]}}